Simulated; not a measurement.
{"formula": "SrAl2Ge2", "space_group": "Pnma", "property": "electric field gradients and quadrupole couplings", "method": {"name": "r²SCAN", "program": "dft", "known_error": "In our tests on 74 crystals, 83 quadrupole couplings of various elements lay typically 10% from the measured ones, and within 25% four times in five, though small ones can be far off."}, "notes": ["The gradients are for atoms at rest. Vzz is the tensor's principal value of largest size. A coupling is the size of eQVzz/h, for the isotope's tabulated quadrupole moment Q (Stone, IAEA, INDC(NDS)-0833, 2021). A site's number counts its element's sites in the structure's order."], "caution": "Some of these results are doubtful; see the notes after them.", "values": {"sites": {"Sr": {"Vzz_1e21_V_per_m2": -2.54, "asymmetry": 0.63, "isotope": "87Sr", "quadrupole_coupling_size_MHz": 18.7, "highest_NQR_line_MHz": 3.02}, "Al1": {"Vzz_1e21_V_per_m2": -0.46, "asymmetry": 0.07, "Vzz_axis": "at 60° to its shortest bond (to Ge)", "isotope": "27Al", "quadrupole_coupling_size_MHz": 1.63, "highest_NQR_line_MHz": 0.49}, "Al2": {"Vzz_1e21_V_per_m2": -0.93, "asymmetry": 0.87, "Vzz_axis": "along b", "isotope": "27Al", "quadrupole_coupling_size_MHz": 3.31, "highest_NQR_line_MHz": 0.896}, "Ge1": {"Vzz_1e21_V_per_m2": 1.51, "asymmetry": 0.83, "isotope": "73Ge", "quadrupole_coupling_size_MHz": 7.16, "highest_NQR_line_MHz": 1.12}, "Ge2": {"Vzz_1e21_V_per_m2": -1.54, "asymmetry": 0.65, "isotope": "73Ge", "quadrupole_coupling_size_MHz": 7.31, "highest_NQR_line_MHz": 1.18}}}, "structure": {"cell": {"a": 10.136, "b": 4.168, "c": 10.822}, "sites": [["Sr", "4c", 0.2485, 0.25, 0.1808], ["Al", "4c", 0.4042, 0.25, 0.453], ["Al", "4c", 0.4558, 0.25, 0.8889], ["Ge", "4c", 0.0224, 0.25, 0.8364], ["Ge", "4c", 0.1556, 0.25, 0.4648]], "relaxed_in": "r²SCAN", "starting_structure": "a guess, made by putting other elements into another crystal's structure, and relaxing or resizing it with learned potentials"}, "ground_state": {"method": "r²SCAN", "program": "dft", "energy_above_hull_meV_per_atom": 44, "magnetic_order": "none"}, "notes_on_the_results": {"notes": ["By Löwdin's projections, Al1's p orbital along the axis of Vzz holds 0.69 electrons, and the two across it 0.63 each on average; Al2's p orbital along the axis of Vzz holds 0.64 electrons, and the two across it 0.63 each on average. These counts move charge from anions to cations, so they compare only between sites with like neighbours, and to about 0.03 electron. In our tests an imbalance of under 0.2 electron followed the gradient poorly.", "At Sr, Ge1 and Ge2, a coarser mesh of k-points may change the gradient by up to a quarter, or by 0.04 × 10²¹ V/m² where it is small.", "Where the asymmetry is near 1, Vzz's sign and axis say little.", "The remaining notes are on the crystal's structure and ground state.", "The crystal lies 44 meV per atom above another structure of this formula, one from the Materials Project in space group P-3m1.", "The ground state's bands, in r²SCAN, touch or overlap only slightly, and that functional can close a real gap."]}, "run_times": {"this_property": ["r²SCAN single point with electric field gradients, 2 runs (20 atoms): 16 s (440 k-points) and 18 s (216 k-points) on 16 vCPUs.", "r²SCAN single point (20 atoms, 216 k-points): 15 s on 16 vCPUs (AMD EPYC).", "Together these used 13 vCPU-minutes."]}}